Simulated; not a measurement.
{"formula": "BaSrYBiO6", "space_group": "F-43m", "property": "elastic stiffness", "method": {"name": "r²SCAN, from the stresses under small strains with the atoms relaxed, at 0 K", "program": "dft", "known_error": "In our tests of r²SCAN on semiconductors and insulators without moments, the bulk modulus was typically 6% from the measured one (167 crystals), and the shear modulus 4%, mostly too high (57)."}, "notes": ["The values leave out spin–orbit coupling.", "The remaining notes are on the crystal's structure and ground state.", "The gap in r²SCAN is typically 20 to 30% too narrow, by our tests."], "caution": "Some of these results are doubtful; see the notes after them.", "values": {"bulk_modulus_GPa": null, "shear_modulus_GPa": null, "young_modulus_GPa": null, "poisson_ratio": null, "elastically_stable": null, "elastic_constants_GPa": null, "density_g_per_cm3": 6.58}, "structure": {"cell": {"a": 8.548}, "sites": [["Ba", "4a", 0, 0, 0], ["Sr", "4b", 0.5, 0.5, 0.5], ["Y", "4c", 0.25, 0.25, 0.25], ["Bi", "4d", 0.75, 0.75, 0.75], ["O", "24g", 0.507, 0.25, 0.25]], "relaxed_in": "r²SCAN", "starting_structure": "a calculated one from the Materials Project"}, "ground_state": {"method": "r²SCAN", "program": "dft", "energy_above_hull_meV_per_atom": 52, "magnetic_order": "none"}, "notes_on_the_results": {"notes": ["A strain of about 1% moves atoms by up to 0.30 Å, too far for the stresses to be taken as linear in it, so there are no reliable elastic constants. The crystal is very soft along that motion, or unstable. Atoms of the site Sr move furthest, one of them roughly along b, under the strain ε₂ = +1%, ε₅ = +1.5%.", "A linear fit to the stresses all the same gives, in GPa, C₁₁ = 238, C₁₂ = 56.2, C₄₄ = 25.0 (atoms relaxed under strains of about 1%). Hill's mean of those gives a bulk modulus of 117 GPa and a shear modulus of 43.4 GPa. These numbers may be far off, and don't count as results.", "The remaining notes are on the crystal's structure and ground state.", "Another structure of this formula, one from the Materials Project in space group P222, lies 34 meV per atom below the crystal."]}, "run_times": {"this_property": ["r²SCAN relaxation in a fixed cell for the elastic constants, 2 runs (10 atoms, 5×5×5 k-mesh, 8 steps): 29 to 66 s each on 4 vCPUs (Intel Xeon)."]}}